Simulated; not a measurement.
{"formula": "KBaRhO3", "space_group": "C2/m", "property": "band gap", "method": {"name": "HSE06, without phonons or spin–orbit coupling", "program": "dft", "known_error": "In our one test on a magnet of a 4d or 5d metal HSE06's gap was about 2 eV wider than the measured one, and in 44 magnetic insulators of 3d metals it missed by 0.7 eV on average."}, "notes": ["Whether the gap is direct is judged in the zone of the magnetic cell, which is twice as large as the crystal's primitive cell and folds its bands.", "The remaining notes are on the crystal's structure and ground state.", "r²SCAN can choose the wrong magnetic order, or give one to a crystal that really has none."], "caution": "Some of these results are doubtful; see the notes after them.", "structure": {"cell": {"a": 13.8, "b": 4.073, "c": 7.832, "beta": 107.51}, "sites": [["K", "4i", 0.1413, 0, 0.0684], ["Ba", "4i", 0.1477, 0, 0.584], ["Rh", "4i", 0.4971, 0, 0.7485], ["O", "4i", 0.0036, 0, 0.2773], ["O", "4i", 0.3527, 0, 0.6631], ["O", "4i", 0.3599, 0, 0.1845]], "relaxed_in": "r²SCAN", "starting_structure": "a calculated one from the Alexandria database"}, "values": {"band_gap_eV": 1.97, "gap_type": "direct", "least_direct_gap_eV": 1.97}, "ground_state": {"method": "r²SCAN", "program": "dft", "energy_above_hull_meV_per_atom": 27, "band_gap_eV": 0.48, "magnetic_order": "antiferromagnetic"}, "notes_on_the_results": {"notes": ["HSE06 can hold up moments and open a false gap in a compound of a 4d or 5d metal that is really a metal, as many ruthenates and molybdates are.", "The remaining notes are on the crystal's structure and ground state.", "Against the structure on which the magnetic orders were first compared, the lowest one's relaxation strains the crystal by up to 1.8% and shifts atoms by up to 0.11 Å.", "The ground state leaves out spin–orbit coupling, which is strong on Rh, and can change or remove the moments, and with them the order and any gap."]}, "run_times": {"this_property": ["HSE06 single point with band energies (24 atoms, 18 k-points, bands at 8 k-points, spin-polarised): 75 s on 16 vCPUs (AMD EPYC)."]}}